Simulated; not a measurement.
{"formula": "ZnIn2SnSb4", "space_group": "I-42m", "property": "surface energy and band edges", "of": {"face": "(0 0 1)", "terminations": ["half a plane of Sb, with ZnSn at 1.54 Å beneath it as cut", "half a plane of Sb, with 2 In at 1.67 Å beneath it as cut"]}, "method": {"name": "r²SCAN+rVV10 on a slab, with HSE06 for the band edges that are marked so", "program": "dft", "known_error": "In our tests on ten faces, ionisation energies were on average 0.4 eV off in HSE06 and 0.8 in r²SCAN, and up to 1.1 and 1.7 too low (MgO), and seven faces' affinities 0.3 and 0.4 eV off on average, and up to 0.9 and 1.2; the surface energy is untested."}, "notes": ["The cut leaves half of one plane on each side, and a face that ends in a whole plane can have very different values.", "The cut breaks 4.9 In–Sb (2.81 Å), 2.4 Sn–Sb (2.83 Å) and 2.4 Zn–Sb (2.64 Å) bonds per nm², for the two new faces together.", "The slab's two sides differ, so its energy and stress are their means, and any pair of numbers is in the order of the terminations.", "The slab is bare and stoichiometric. A learned potential (PET-OMat) chose its cut and starting positions, from which r²SCAN+rVV10 relaxed it, with its middle held. A reconstruction may have been missed.", "The remaining notes are on the crystal's structure and ground state.", "With spin–orbit coupling a gap in r²SCAN+rVV10 is usually too narrow, so it needn't be nearer the real one than the gap without."], "caution": "Some of these results are doubtful; see the notes after them.", "structure": {"cell": {"a": 6.397, "c": 12.844}, "sites": [["Zn", "2a", 0, 0, 0], ["In", "4d", 0, 0.5, 0.25], ["Sn", "2b", 0, 0, 0.5], ["Sb", "8i", 0.2374, 0.2374, 0.12]], "relaxed_in": "r²SCAN+rVV10", "starting_structure": "a calculated one, made by putting other elements into a structure from the Materials Project or the Crystallography Open Database and relaxing it with the learned potential PET-OMat", "slab": {"atoms": 48, "thickness_A": 19.3, "surface_cell": {"a": 6.4, "b": 12.79, "gamma": 90.0}}}, "values": {"mean_surface_energy_J_per_m2": 0.73, "ionisation_energy_eV": [4.8, 4.6], "electron_affinity_eV": [4.69, 4.49], "ionisation_energy_hse06_eV": [4.92, 4.72], "electron_affinity_hse06_eV": [4.52, 4.31], "mean_tensile_surface_stress_averaged_over_directions_N_per_m": 0.7, "outer_atoms_move_out_from_slab_middle_A": [{"Sb": 0.1}, {"Sb": 0.09}]}, "ground_state": {"method": "r²SCAN+rVV10", "program": "dft", "energy_above_hull_meV_per_atom": 5, "magnetic_order": "none"}, "notes_on_the_results": {"notes": ["Relaxing forms new Sb–Sb bonds of 2.90 Å.", "The values leave out spin–orbit coupling, which takes the crystal's gap from 0.11 to 0.00 eV, and can move both band edges. If it inverts the bands, the real face may have states that cross the gap.", "Another cut of this face gives 0.74 J/m².", "Another cut of this face, which the learned potential puts about as low or lower, wasn't calculated to the end or failed a check.", "The remaining notes are on the crystal's structure and ground state.", "In r²SCAN+rVV10, a gap as narrow as this crystal's is often half the real one, or less."]}, "run_times": {"this_property": ["The learned potential PET-OMat, first guess at the structure, which DFT may not use (8 atoms): 11 s on 4 vCPUs (AMD EPYC).", "The learned potential PET-OMat, screening and relaxations of candidate slabs, 3 runs (at most 128 atoms): from 56 s (1 face) to 4.3 min (13 faces) on 16 vCPUs, summing to 6.4 min.", "r²SCAN+rVV10 single point, 23 runs: from 15 s (24 atoms, 9 k-points, cell with vacuum) to 4.0 min (48 atoms, 45 k-points, cell with vacuum) on 16 vCPUs (AMD EPYC), summing to 22 min.", "r²SCAN+rVV10 single point, 6 runs: from 16 s (8 atoms, 150 k-points) to 44 s (16 atoms, 60 k-points) on 4 vCPUs, summing to 2.6 min.", "r²SCAN+rVV10 relaxation in a fixed cell, 8 runs (cell with vacuum): from 17 s (16 atoms, 16 k-points, 5 steps) to 3.2 min (64 atoms, 8 k-points, 8 steps) on 16 vCPUs (AMD EPYC), summing to 9.9 min.", "r²SCAN+rVV10 single point with band energies, 4 runs (cell with vacuum): from 27 s (24 atoms, 25 k-points, bands at 16 k-points) to 2.9 min (64 atoms, 10 k-points, bands at 14 k-points) on 16 vCPUs (AMD EPYC), summing to 6.7 min.", "r²SCAN+rVV10 single point with band energies (8 atoms, 75 k-points, bands at 1 k-point): 10 s on 4 vCPUs (AMD EPYC).", "HSE06 single point with band energies, 2 runs (8 atoms, 75 k-points): 35 s (bands at 3 k-points) and 43 s (bands at 1 k-point) on 16 vCPUs.", "HSE06 single point, 3 runs (cell with vacuum): from 3.4 min (16 atoms, 9 k-points) to 32 min (32 atoms, 6 k-points) on 16 vCPUs (AMD EPYC), summing to 44 min.", "HSE06 single point (48 atoms, 6 k-points, cell with vacuum): 2.8 h on 32 vCPUs (AMD EPYC).", "Together these used 115 vCPU-hours.", "These runs were for 6 cuts of its faces together."]}}